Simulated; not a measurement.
{"material": "SrZr₀.₅Sn₀.₅O₃/PbSnO₃ on LaLuO₃(001)", "family": "junctions of perovskite oxides", "design": {"substrate": "LaLuO3", "face": "001", "first": "SrZr0.5Sn0.5O3", "second": "PbSnO3"}, "junction": "SrZr₀.₅Sn₀.₅O₃/PbSnO₃ on LaLuO₃(001)", "structure": "perovskite", "substrate": "LaLuO₃", "face": "(001)", "method": {"program": "dft", "version": "0.2.0 for most permittivities and relaxations of superlattices", "settings": "PAW at 520 eV. Each layer is relaxed in r²SCAN as a strained bulk crystal. Its band edges are those of a dielectric-dependent hybrid, which is PBE0 with its share of exact exchange set once to the inverse of the layer's electronic permittivity in r²SCAN. r²SCAN adds the shifts from a finer k-mesh and from spin–orbit coupling. The potentials at the atoms of an r²SCAN superlattice line up the two layers, whose middles are held while the interfaces relax, and the barriers are the mean of its two interfaces'."}, "check_against_measurements": {"summary": "The barrier for holes was compared with five measured junctions (Schafranek et al., 2011; Treske et al., 2015; Baniecki et al., 2017; Kim et al., 2019; Hoffmann et al., 2026), which are too few for a verdict. Two of the five are photoemission values that their authors think 0.3 and 0.4 eV too small, and two more junctions were left out since laboratories disagree. Its mean error was 0.58 eV in a value, more than the measured values' mean size of 0.34 eV, and 0.43 eV in a change between two junctions, which beats predicting no change (0.73 eV) only through one of the five. Two barriers calculated as 1.1 eV were measured as 0.16 and 0.30 eV, and one calculated as −0.54 eV as 0.15 eV. HSE06, which hadn't been chosen beforehand, did better on the same five, with 0.37 eV in a value and 0.16 eV in a change. The barrier for electrons did worse than predicting no change, with a mean error of 1.2 eV on six junctions, whose values were derived from valence offsets and gaps, or from tunnelling fits that their authors call underestimates (Kim et al., 2017 and 2019; Cho et al., 2021). Alloys and the gaps are unchecked.", "properties": {"barrier for holes": {"bar": "missed, with too few cases, an error in a change of 0.43 eV, against a bar of 0.35 and 0.73 for predicting no change, and an error in a value of 0.58 eV, against a bar of 0.17", "least_change_taken_as_resolved": "0.75 eV"}}, "failed": {"barrier for electrons": "an error in a change of 0.83 eV, against a bar of 0.13 and 0.27 for predicting no change"}}, "warnings": "An alloy is one small ordered cell, the interfaces are undoped, and the atoms don't vibrate. Whether a layer could be grown, or would relax its strain, separate or take another structure, is untested. Each bulk layer keeps a centre of inversion, so a ferroelectric is calculated unpolarised. The superlattice's free planes can polarise. In five junctions with a titanate, barring their moves in the plane changed the r²SCAN line-up by up to 0.05 eV. Relaxed in the DFT code's r²SCAN, eleven alloys' lattice constants lay from 0.1% below to 0.8% above the interpolated ones, so an alloy's strains can be out by that much. Two B cations in equal amounts are in rock-salt order, whose gap may be far from a random alloy's. The layers share an AO plane at one interface and a BO₂ plane at the other, and the barriers are the mean of the two. Those planes leave no charge even where the cations' valences differ, so any electron gas is left out.", "definitions": "The barrier for electrons is the second layer's conduction edge less the first's, and that for holes is the first's valence edge less the second's. Of the four methods, the last is the result, and the only one that the check against measurements speaks of. The substrate only sets the lattice in the plane. Strain is positive under tension, against a lattice that in an alloy is interpolated linearly between calculated ones.", "barriers_from_the_first_layer_into_the_second_eV": {"r²SCAN": {"electrons": -1.962, "holes": -0.454}, "HSE06": {"electrons": -2.132, "holes": -0.681}, "dielectric-dependent hybrid": {"electrons": -2.346, "holes": -1.037}, "that hybrid with spin–orbit coupling": {"electrons": -2.374, "holes": -1.021}}, "calculated_alignment": "straddling (type I)", "layers": [{"material": "SrZr₀.₅Sn₀.₅O₃", "is_an_ordered_model_of_an_alloy": true, "strains_along_the_cell_vectors_in_the_plane_percent": [2.55, 2.55], "principal_strains_in_the_plane_percent": [2.55, 2.55], "strain_along_the_growth_percent": -1.62, "mean_bonds_A": {"Zr–O": 2.11, "Sn–O": 2.086}, "mean_B_O_B_angles_degrees": {"in the plane": 161.0, "across the plane": 155.5}, "electronic_permittivity_r2scan": 4.04, "share_of_exact_exchange": 0.247, "orbitals_of_the_edges_r2scan": {"valence": {"O 2p": 0.994}, "conduction": {"O 2s": 0.123, "O 2p": 0.109, "Zr 5s": 0.019, "Zr 4d": 0.408, "Sn 5s": 0.339}}, "gap_eV": {"r²SCAN": 4.466, "HSE06": 5.506, "dielectric-dependent hybrid": 6.235, "that hybrid with spin–orbit coupling": 6.238}, "structure_before_relaxing_A": {"symbols": ["O", "O", "O", "O", "O", "O", "O", "O", "O", "O", "O", "O", "Zr", "Sn", "Sn", "Zr", "Sr", "Sr", "Sr", "Sr"], "cell": [[5.915, 0.0, 0.0], [0.0, 5.915, 0.0], [0.0, 0.0, 8.034757]], "positions": [[1.330875, 1.626625, -0.200873], [4.288375, 1.330875, 0.200873], [1.626625, 4.584125, -0.200873], [4.584125, 4.288375, 0.200873], [0.295743, 0.0, 2.008689], [2.661757, 2.9575, 2.008689], [1.330875, 1.626625, 4.218252], [4.288375, 1.330875, 3.816505], [1.626625, 4.584125, 4.218252], [4.584125, 4.288375, 3.816505], [-0.295743, 0.0, 6.026068], [3.253243, 2.9575, 6.026068], [0.0, 0.0, 0.0], [2.9575, 2.9575, 0.0], [0.0, 0.0, 4.017379], [2.9575, 2.9575, 4.017379], [2.9575, 0.0, 2.008689], [0.0, 2.9575, 2.008689], [2.9575, 0.0, 6.026068], [0.0, 2.9575, 6.026068]]}, "structure_after_relaxing_A": {"symbols": ["O", "O", "O", "O", "O", "O", "O", "O", "O", "O", "O", "O", "Zr", "Sn", "Sn", "Zr", "Sr", "Sr", "Sr", "Sr"], "cell": [[5.915, 0.0, 0.0], [0.0, 5.915, 0.0], [-0.0031, 0.0, 8.024955]], "positions": [[1.352185, 1.615613, 7.727745], [4.296719, 1.351462, 0.29576], [1.615182, 4.563538, 7.729195], [4.559715, 4.299387, 0.29721], [0.426209, 0.083224, 2.024667], [2.529741, 3.040724, 1.987811], [1.337669, 1.606038, 4.308238], [4.311235, 1.341887, 3.715268], [1.600665, 4.573113, 4.309688], [4.574232, 4.308962, 3.716717], [5.485691, -0.083224, 6.000288], [3.38216, 2.874276, 6.037144], [0.0, -0.0, 0.0], [2.9575, 2.9575, -0.0], [-0.00155, -0.0, 4.012478], [2.95595, 2.9575, 4.012478], [2.989076, -0.13632, 2.002877], [-0.033126, 2.82118, 2.0096], [2.922824, 0.13632, 6.022078], [0.030026, 3.09382, 6.015355]]}}, {"material": "PbSnO₃", "is_an_ordered_model_of_an_alloy": false, "strains_along_the_cell_vectors_in_the_plane_percent": [2.71, 2.71], "principal_strains_in_the_plane_percent": [2.71, 2.71], "strain_along_the_growth_percent": -2.43, "mean_bonds_A": {"Sn–O": 2.089}, "mean_B_O_B_angles_degrees": {"in the plane": 161.3, "across the plane": 156.4}, "electronic_permittivity_r2scan": 5.63, "share_of_exact_exchange": 0.178, "orbitals_of_the_edges_r2scan": {"valence": {"O 2p": 0.755, "Pb 6s": 0.236}, "conduction": {"O 2s": 0.113, "O 2p": 0.309, "Sn 5s": 0.531, "Pb 6s": 0.044}}, "gap_eV": {"r²SCAN": 2.05, "HSE06": 2.693, "dielectric-dependent hybrid": 2.852, "that hybrid with spin–orbit coupling": 2.843}, "structure_before_relaxing_A": {"symbols": ["O", "O", "O", "O", "O", "O", "O", "O", "O", "O", "O", "O", "Sn", "Sn", "Sn", "Sn", "Pb", "Pb", "Pb", "Pb"], "cell": [[5.915, 0.0, 0.0], [0.0, 5.915, 0.0], [0.0, 0.0, 8.01444]], "positions": [[1.330875, 1.626625, -0.200372], [4.288375, 1.330875, 0.200372], [1.626625, 4.584125, -0.200372], [4.584125, 4.288375, 0.200372], [0.295733, 0.0, 2.00361], [2.661767, 2.9575, 2.00361], [1.330875, 1.626625, 4.207592], [4.288375, 1.330875, 3.806848], [1.626625, 4.584125, 4.207592], [4.584125, 4.288375, 3.806848], [-0.295733, 0.0, 6.01083], [3.253233, 2.9575, 6.01083], [0.0, 0.0, 0.0], [2.9575, 2.9575, 0.0], [0.0, 0.0, 4.00722], [2.9575, 2.9575, 4.00722], [2.9575, 0.0, 2.00361], [0.0, 2.9575, 2.00361], [2.9575, 0.0, 6.01083], [0.0, 2.9575, 6.01083]]}, "structure_after_relaxing_A": {"symbols": ["O", "O", "O", "O", "O", "O", "O", "O", "O", "O", "O", "O", "Sn", "Sn", "Sn", "Sn", "Pb", "Pb", "Pb", "Pb"], "cell": [[5.915, 0.0, 0.0], [0.0, 5.915, 0.0], [0.0, 0.0, 7.945812]], "positions": [[1.477361, 1.480059, 7.600926], [4.434861, 1.477441, 0.344887], [1.480139, 4.437559, 7.600926], [4.437639, 4.434941, 0.344887], [0.414443, 0.002918, 1.986453], [2.543057, 2.960418, 1.986453], [1.477361, 1.480059, 4.317793], [4.434861, 1.477441, 3.628019], [1.480139, 4.437559, 4.317793], [4.437639, 4.434941, 3.628019], [5.500557, -0.002918, 5.959359], [3.371943, 2.954582, 5.959359], [0.0, 0.0, -0.0], [2.9575, 2.9575, -0.0], [0.0, 0.0, 3.972906], [2.9575, 2.9575, 3.972906], [3.075333, -0.003739, 1.986453], [-0.117833, 2.953761, 1.986453], [2.839667, 0.003739, 5.959359], [0.117833, 2.961239, 5.959359]]}}], "superlattice": {"thicknesses_A": {"PbSnO₃": 21.9, "SrZr₀.₅Sn₀.₅O₃": 26.1}, "atoms_held": [1, 3, 6, 8, 11, 14, 17, 20, 23, 26, 29, 31, 34, 36, 39, 42, 45, 48, 51, 53, 56, 59, 63, 66, 70, 73, 76, 79, 82, 85, 89, 92, 95, 98, 102, 105, 108, 111, 115, 118], "structure_before_relaxing_A": {"symbols": ["O", "O", "O", "O", "O", "O", "O", "O", "O", "O", "O", "O", "O", "O", "O", "O", "O", "O", "O", "O", "O", "O", "O", "O", "O", "O", "O", "O", "O", "O", "O", "O", "O", "Sn", "Sn", "Sn", "Sn", "Sn", "Sn", "Sn", "Sn", "Sn", "Sn", "Sn", "Pb", "Pb", "Pb", "Pb", "Pb", "Pb", "Pb", "Pb", "Pb", "Pb", "Pb", "O", "O", "O", "O", "O", "O", "O", "O", "O", "O", "O", "O", "O", "O", "O", "O", "O", "O", "O", "O", "O", "O", "O", "O", "O", "O", "O", "O", "O", "O", "O", "O", "O", "O", "O", "O", "O", "O", "O", "Zr", "Zr", "Zr", "Sn", "Sn", "Sn", "Sn", "Sn", "Sn", "Sn", "Zr", "Zr", "Zr", "Sr", "Sr", "Sr", "Sr", "Sr", "Sr", "Sr", "Sr", "Sr", "Sr", "Sr", "Sr", "Sr"], "cell": [[5.915, 0.0, 0.0], [0.0, 5.915, 0.0], [-0.010075, 0.0, 47.932087]], "positions": [[1.467286, 1.480059, 47.587201], [1.477361, 1.480059, 7.600926], [1.477361, 1.480059, 15.546738], [4.434861, 1.477441, 8.290699], [4.434861, 1.477441, 16.236511], [1.470064, 4.437559, 47.587201], [1.480139, 4.437559, 7.600926], [1.480139, 4.437559, 15.546738], [4.437639, 4.434941, 8.290699], [4.437639, 4.434941, 16.236511], [0.414443, 0.002918, 1.986453], [0.414443, 0.002918, 9.932265], [0.414443, 0.002918, 17.878077], [2.543057, 2.960418, 1.986453], [2.543057, 2.960418, 9.932265], [2.543057, 2.960418, 17.878077], [1.477361, 1.480059, 4.317793], [1.477361, 1.480059, 12.263605], [1.477361, 1.480059, 20.209417], [4.434861, 1.477441, 3.628019], [4.434861, 1.477441, 11.573831], [4.434861, 1.477441, 19.519643], [1.480139, 4.437559, 4.317793], [1.480139, 4.437559, 12.263605], [1.480139, 4.437559, 20.209417], [4.437639, 4.434941, 3.628019], [4.437639, 4.434941, 11.573831], [4.437639, 4.434941, 19.519643], [5.500557, 5.912082, 5.959359], [5.500557, 5.912082, 13.905171], [3.371943, 2.954582, 5.959359], [3.371943, 2.954582, 13.905171], [3.371943, 2.954582, 21.850983], [0.0, 0.0, -0.0], [0.0, 0.0, 7.945812], [0.0, 0.0, 15.891624], [2.9575, 2.9575, 7.945812], [2.9575, 2.9575, 15.891624], [0.0, 0.0, 3.972906], [0.0, 0.0, 11.918718], [0.0, 0.0, 19.86453], [2.9575, 2.9575, 3.972906], [2.9575, 2.9575, 11.918718], [2.9575, 2.9575, 19.86453], [3.075333, 5.911261, 1.986453], [3.075333, 5.911261, 9.932265], [3.075333, 5.911261, 17.878077], [5.797167, 2.953761, 1.986453], [5.797167, 2.953761, 9.932265], [5.797167, 2.953761, 17.878077], [2.839667, 0.003739, 5.959359], [2.839667, 0.003739, 13.905171], [0.117833, 2.961239, 5.959359], [0.117833, 2.961239, 13.905171], [0.117833, 2.961239, 21.850983], [1.35451, 1.615613, 23.560012], [1.35141, 1.615613, 31.584967], [1.34831, 1.615613, 39.609922], [4.295944, 1.351462, 24.152982], [4.292844, 1.351462, 32.177937], [4.289744, 1.351462, 40.202892], [4.296719, 1.351462, 0.29576], [1.617507, 4.563538, 23.561462], [1.614407, 4.563538, 31.586417], [1.611307, 4.563538, 39.611372], [4.55894, 4.299387, 24.154432], [4.55584, 4.299387, 32.179387], [4.55274, 4.299387, 40.204342], [4.559715, 4.299387, 0.29721], [0.425434, 0.083224, 25.881889], [0.422334, 0.083224, 33.906844], [0.419234, 0.083224, 41.931799], [2.528966, 3.040724, 25.845033], [2.525866, 3.040724, 33.869988], [2.522766, 3.040724, 41.894943], [1.336894, 1.606038, 28.16546], [1.333794, 1.606038, 36.190415], [1.330694, 1.606038, 44.21537], [4.31046, 1.341887, 27.57249], [4.30736, 1.341887, 35.597445], [4.30426, 1.341887, 43.6224], [1.59989, 4.573113, 28.16691], [1.59679, 4.573113, 36.191865], [1.59369, 4.573113, 44.21682], [4.573457, 4.308962, 27.573939], [4.570357, 4.308962, 35.598894], [4.567257, 4.308962, 43.623849], [5.488016, 5.831776, 21.832555], [5.484916, 5.831776, 29.85751], [5.481816, 5.831776, 37.882465], [5.478716, 5.831776, 45.90742], [3.381385, 2.874276, 29.894366], [3.378285, 2.874276, 37.919321], [3.375185, 2.874276, 45.944276], [-0.000775, -0.0, 23.857222], [-0.003875, -0.0, 31.882177], [-0.006975, -0.0, 39.907132], [2.956725, 2.9575, 23.857222], [2.953625, 2.9575, 31.882177], [2.950525, 2.9575, 39.907132], [2.9575, 2.9575, -0.0], [-0.002325, -0.0, 27.8697], [-0.005425, -0.0, 35.894655], [-0.008525, -0.0, 43.91961], [2.955175, 2.9575, 27.8697], [2.952075, 2.9575, 35.894655], [2.948975, 2.9575, 43.91961], [2.988301, 5.77868, 25.860099], [2.985201, 5.77868, 33.885054], [2.982101, 5.77868, 41.910009], [5.881099, 2.82118, 25.866822], [5.877999, 2.82118, 33.891777], [5.874899, 2.82118, 41.916732], [2.925149, 0.13632, 21.854345], [2.922049, 0.13632, 29.8793], [2.918949, 0.13632, 37.904255], [2.915849, 0.13632, 45.92921], [0.029251, 3.09382, 29.872577], [0.026151, 3.09382, 37.897532], [0.023051, 3.09382, 45.922487]]}, "structure_after_relaxing_A": {"symbols": ["O", "O", "O", "O", "O", "O", "O", "O", "O", "O", "O", "O", "O", "O", "O", "O", "O", "O", "O", "O", "O", "O", "O", "O", "O", "O", "O", "O", "O", "O", "O", "O", "O", "Sn", "Sn", "Sn", "Sn", "Sn", "Sn", "Sn", "Sn", "Sn", "Sn", "Sn", "Pb", "Pb", "Pb", "Pb", "Pb", "Pb", "Pb", "Pb", "Pb", "Pb", "Pb", "O", "O", "O", "O", "O", "O", "O", "O", "O", "O", "O", "O", "O", "O", "O", "O", "O", "O", "O", "O", "O", "O", "O", "O", "O", "O", "O", "O", "O", "O", "O", "O", "O", "O", "O", "O", "O", "O", "O", "Zr", "Zr", "Zr", "Sn", "Sn", "Sn", "Sn", "Sn", "Sn", "Sn", "Zr", "Zr", "Zr", "Sr", "Sr", "Sr", "Sr", "Sr", "Sr", "Sr", "Sr", "Sr", "Sr", "Sr", "Sr", "Sr"], "cell": [[5.915, 0.0, 0.0], [0.0, 5.915, 0.0], [-0.010075, 0.0, 47.932087]], "positions": [[1.379919, 1.556329, 47.554957], [1.477361, 1.480059, 7.600926], [1.470117, 1.497164, 15.562254], [4.434861, 1.477441, 8.290699], [4.474224, 1.530466, 16.215553], [1.542, 4.512635, 47.562832], [1.480139, 4.437559, 7.600926], [1.485063, 4.453256, 15.550887], [4.437639, 4.434941, 8.290699], [4.401427, 4.488781, 16.219507], [0.341692, -0.188821, 1.964554], [0.414443, 0.002918, 9.932265], [0.369928, 0.174334, 17.879924], [2.609954, 2.767044, 1.967399], [2.543057, 2.960418, 9.932265], [2.57907, 3.121769, 17.880587], [1.501623, 1.434387, 4.266554], [1.477361, 1.480059, 12.263605], [1.471118, 1.495989, 20.203216], [4.371755, 1.396644, 3.661588], [4.434861, 1.477441, 11.573831], [4.462861, 1.535282, 19.56808], [1.454363, 4.390778, 4.262939], [1.480139, 4.437559, 12.263605], [1.519386, 4.479069, 20.214361], [4.496044, 4.356244, 3.660132], [4.437639, 4.434941, 11.573831], [4.361005, 4.533098, 19.616875], [5.530102, 5.764971, 5.953138], [5.500557, 5.912082, 13.905171], [3.342796, 2.808209, 5.954117], [3.371943, 2.954582, 13.905171], [3.362429, 2.872185, 21.862182], [0.019321, 0.03618, -0.043591], [0.0, 0.0, 7.945812], [-0.004688, -0.018531, 15.884824], [2.9575, 2.9575, 7.945812], [2.962975, 2.948902, 15.89018], [-0.006138, 0.034834, 3.963019], [0.0, 0.0, 11.918718], [0.023716, -0.047416, 19.870815], [2.963397, 2.98961, 3.96496], [2.9575, 2.9575, 11.918718], [2.946183, 2.96193, 19.87894], [3.049629, 6.149771, 1.965843], [3.075333, 5.911261, 9.932265], [3.067072, 5.728793, 17.894873], [5.826438, 3.205552, 1.964071], [5.797167, 2.953761, 9.932265], [5.809538, 2.722671, 17.888786], [2.84845, 0.189394, 5.943647], [2.839667, 0.003739, 13.905171], [0.10916, 3.148005, 5.943681], [0.117833, 2.961239, 13.905171], [0.087157, 2.748242, 21.843742], [1.392612, 1.586183, 23.593745], [1.35141, 1.615613, 31.584967], [1.347969, 1.618002, 39.608849], [4.322245, 1.3679, 24.170481], [4.292844, 1.351462, 32.177937], [4.288882, 1.354814, 40.201526], [4.295669, 1.320412, 0.207371], [1.646035, 4.571737, 23.624439], [1.614407, 4.563538, 31.586417], [1.611003, 4.565932, 39.612365], [4.525513, 4.332027, 24.173301], [4.55584, 4.299387, 32.179387], [4.551445, 4.302364, 40.203666], [4.567881, 4.287244, 0.21397], [0.421452, 0.090073, 25.887055], [0.422334, 0.083224, 33.906844], [0.412398, 0.089676, 41.929419], [2.535286, 3.016793, 25.854113], [2.525866, 3.040724, 33.869988], [2.525445, 3.041948, 41.889632], [1.335233, 1.603011, 28.169169], [1.333794, 1.606038, 36.190415], [1.324876, 1.613783, 44.199346], [4.310962, 1.332832, 27.585065], [4.30736, 1.341887, 35.597445], [4.304095, 1.348128, 43.633707], [1.606537, 4.574465, 28.166802], [1.59679, 4.573113, 36.191865], [1.588837, 4.580766, 44.195173], [4.582735, 4.297762, 27.574197], [4.570357, 4.308962, 35.598894], [4.563495, 4.321148, 43.631251], [5.522742, 6.055165, 21.840239], [5.484423, 5.824394, 29.860747], [5.481816, 5.831776, 37.882465], [5.457917, 5.822128, 45.914253], [3.382598, 2.873172, 29.897384], [3.378285, 2.874276, 37.919321], [3.347585, 2.891175, 45.934556], [0.006542, -0.071572, 23.876215], [-0.003875, 0.0, 31.882177], [-0.008047, 0.003316, 39.906616], [2.970149, 2.942797, 23.866869], [2.953625, 2.9575, 31.882177], [2.950404, 2.960084, 39.903648], [2.93091, 2.990582, -0.030566], [-0.001865, -0.007659, 27.876421], [-0.005425, 0.0, 35.894655], [-0.006227, 0.007872, 43.919985], [2.958293, 2.95515, 27.872635], [2.952075, 2.9575, 35.894655], [2.937436, 2.962333, 43.910805], [2.984452, 5.788296, 25.866612], [2.985201, 5.77868, 33.885054], [2.980113, 5.784464, 41.908666], [5.884401, 2.783605, 25.868627], [5.877999, 2.82118, 33.891777], [5.872981, 2.828105, 41.917452], [2.958376, 0.044737, 21.859277], [2.922663, 0.137089, 29.882774], [2.918949, 0.13632, 37.904255], [2.917559, 0.130752, 45.924533], [0.029296, 3.091578, 29.873226], [0.026151, 3.09382, 37.897532], [-4e-05, 3.105683, 45.92022]]}}, "run_times": ["r²SCAN relaxation of a strained layer in the DFT code, 4 runs (20 atoms): 39 to 90 s each on 16 vCPUs (AMD EPYC, Intel Xeon).", "r²SCAN bands and permittivity of a strained layer in the DFT code, 2 runs (20 atoms): 114 to 122 s each on 16 vCPUs (Intel Xeon).", "r²SCAN, HSE06, dielectric-dependent hybrid and spin–orbit levels of a strained layer in the DFT code, 2 runs (20 atoms): 130 to 177 s each on 16 vCPUs (AMD EPYC, Intel Xeon).", "r²SCAN relaxation of the superlattice (120 atoms): 420 s on 16 vCPUs (Intel Xeon)."]}